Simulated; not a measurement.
{"series": "Ag in place of Ru at the grain boundaries of RuAl (CsCl type)", "what_changes": "the boundary", "about": "These values are gathered from the members' own records, and the series may have further members that aren't given here. A pair of members is compared in the methods that have both. The methods disagree on it if two put it in opposite orders, each by more than any stated margin, and it's otherwise too close to tell if one is within that margin. Signs are counted likewise. A percentage is null where the mean size is within the margin. Agreement between methods doesn't show that they're right.", "quantities": [{"quantity": "segregation energy, in eV: the guest's lowest form at the boundary less its lowest in the bulk, so negative where it's bound", "methods_and_checks": ["r²SCAN relaxations, from a learned potential's search, with the other methods as single points on those structures, scaled to their own lattices. They're at 0 K, with one guest in a small periodic cell. A guest is kept to its named sort of site, in the bulk too, though it may prefer another. In our tests on 6 cases in conducting compounds, twice the area moved the lowest segregation energy by 0.03 eV on average (3% of the mean size, and at most 0.05 eV), and the change in the work of separation by 0.02 eV on average (2% of the mean size, and at most 0.03 eV). Harder searches on other potentials found a form over 0.05 eV lower, in the bulk or at the boundary, in 1 of 20 random cases, and on the faces in 1 of 20. The wider cells were of NiAl, RuAl and TiN, the searches were in those, ZrN and TaN, and neither had a silicide or an antisite. Too few measurements could be compared to pass or fail our segregation energies in conducting compounds. Against the only one, a loosely measured free energy in NiAl, r²SCAN bound the guest too strongly, by 438% of the measured size."], "members": [{"member": "Σ3 (112)[1-10] symmetric tilt boundary", "note": "In r²SCAN, at the boundary, the cell without the guest is magnetic, which may be an artefact.", "r²SCAN": -0.01, "PBEsol": -0.07, "RPBE": -0.08}, {"member": "Σ5 (310)[001] symmetric tilt boundary", "r²SCAN": -0.02, "PBEsol": -0.02, "RPBE": -0.12}, {"member": "Σ3 (111)[1-10] symmetric tilt boundary", "r²SCAN": 0.3, "PBEsol": 0.24, "RPBE": 0.24}], "agreement": {"margin": 0.05, "all methods": {"on_each_member's_sign": {"agree": 1, "disagree": 0, "too_close_to_tell": 2}, "on_each_pair's_order": {"agree": 2, "disagree": 0, "too_close_to_tell": 1}}, "PBEsol against r²SCAN": {"on_each_member's_sign": {"agree": 1, "disagree": 0, "too_close_to_tell": 2}, "on_each_pair's_order": {"agree": 2, "disagree": 0, "too_close_to_tell": 1}, "mean_difference": -0.04, "mean_absolute_difference_as_percent_of_the_mean_size": 36.4, "mean_absolute_difference_in_changes_between_members_as_percent_of_their_mean_size": 18.8}, "RPBE against r²SCAN": {"on_each_member's_sign": {"agree": 1, "disagree": 0, "too_close_to_tell": 2}, "on_each_pair's_order": {"agree": 2, "disagree": 0, "too_close_to_tell": 1}, "mean_difference": -0.0767, "mean_absolute_difference_as_percent_of_the_mean_size": 69.7, "mean_absolute_difference_in_changes_between_members_as_percent_of_their_mean_size": 12.5}}}, {"quantity": "change in the ideal work of separation, in eV for each guest, when the boundary is parted into two free faces, with the guest in its lowest form on or just under either face", "methods_and_checks": ["r²SCAN relaxations, from a learned potential's search, with the other methods as single points on those structures, scaled to their own lattices. They're at 0 K, with one guest in a small periodic cell. A guest is kept to its named sort of site, in the bulk too, though it may prefer another. In our tests on 6 cases in conducting compounds, twice the area moved the lowest segregation energy by 0.03 eV on average (3% of the mean size, and at most 0.05 eV), and the change in the work of separation by 0.02 eV on average (2% of the mean size, and at most 0.03 eV). Harder searches on other potentials found a form over 0.05 eV lower, in the bulk or at the boundary, in 1 of 20 random cases, and on the faces in 1 of 20. The wider cells were of NiAl, RuAl and TiN, the searches were in those, ZrN and TaN, and neither had a silicide or an antisite. Too few measurements could be compared to pass or fail our changes to cohesion in conducting compounds. r²SCAN had the right sign for 0 of 2 guests that mechanical tests find to strengthen NiAl's boundaries, or for 2 of 2 with the guest left where the cut finds it. No other compound was checked."], "members": [{"member": "Σ3 (112)[1-10] symmetric tilt boundary", "note": "In r²SCAN, at the boundary, the cell without the guest is magnetic, which may be an artefact. In r²SCAN, on the faces, the cell without the guest is magnetic, which may be an artefact.", "r²SCAN": -1.38, "PBEsol": -1.43, "RPBE": -1.42}, {"member": "Σ5 (310)[001] symmetric tilt boundary", "note": "In r²SCAN, PBEsol and RPBE, on the faces, the cell without the guest is magnetic, and the guest can change its moments.", "r²SCAN": -1.11, "PBEsol": -1.03, "RPBE": -1.08}, {"member": "Σ3 (111)[1-10] symmetric tilt boundary", "note": "In r²SCAN, PBEsol and RPBE, on the faces, the cell without the guest is magnetic, and the guest can change its moments. So its faces are metastable, and the value of a guest that disturbs them is unsure by up to about 0.8 eV. ", "r²SCAN": -2.07, "PBEsol": -2.35, "RPBE": -2.24}], "agreement": {"margin": 0.05, "all methods": {"on_each_member's_sign": {"agree": 3, "disagree": 0}, "on_each_pair's_order": {"agree": 3, "disagree": 0}}, "PBEsol against r²SCAN": {"on_each_member's_sign": {"agree": 3, "disagree": 0}, "on_each_pair's_order": {"agree": 3, "disagree": 0}, "mean_difference": -0.0833, "mean_absolute_difference_as_percent_of_the_mean_size": 9.0, "mean_absolute_difference_in_changes_between_members_as_percent_of_their_mean_size": 37.5}, "RPBE against r²SCAN": {"on_each_member's_sign": {"agree": 3, "disagree": 0}, "on_each_pair's_order": {"agree": 3, "disagree": 0}, "mean_difference": -0.06, "mean_absolute_difference_as_percent_of_the_mean_size": 5.3, "mean_absolute_difference_in_changes_between_members_as_percent_of_their_mean_size": 20.8}}}]}